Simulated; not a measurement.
{"formula": "La5Pd2Sn", "space_group": "I4/mcm", "property": "Mössbauer parameters", "of": {"nucleus": "119Sn"}, "method": {"name": "r²SCAN", "program": "dft", "known_error": "In our tests its isomer shifts missed 27 measured ones by 0.12 mm/s on average, and its splittings were typically a quarter off, and too large for tin(II)."}, "notes": ["The parameters are for atoms at rest. Velocities are for the γ ray of 23.87 keV. The splitting has the sign of eQVzz, for the excited level's tabulated quadrupole moment Q of −132 mb (Stone, IAEA, INDC(NDS)-0833, 2021).", "The hyperfine field rests on the calculated magnetic order, leaves out its orbital and dipolar parts, and isn't given as a value. At Sb in Pd₂MnSb it was 15% too large (Phys. Rev. C 13, OSTI 7362589).", "The isomer shift is against CaSnO₃ or SnO₂, from the density at the nucleus by a straight line that is fitted to the measured shifts of 27 sites. How well it ranks similar crystals hasn't been tested.", "Spin–orbit coupling is left out, which can move the gradients at and beside Sn. In our tests it moved some heavy elements' by next to nothing, and Bi's in Bi₂Se₃ by over half.", "The gradients are those of the magnetic state, whose order, uneven filling of the orbitals or slight distortion can give a site a gradient or an asymmetry that the structure's symmetry forbids."], "caution": "The crystal's structure or ground state is in some doubt; see the notes after the results.", "values": {"sites": {"Sn": {"isomer_shift_mm_per_s": 1.81, "quadrupole_splitting_mm_per_s": 0.29, "Vzz_1e21_V_per_m2": -3.53, "asymmetry": 0, "Vzz_axis": "along c (towards a neighbouring La)", "contact_hyperfine_field_T": null}}}, "structure": {"cell": {"a": 8.273, "c": 14.006}, "sites": [["La", "4c", 0, 0, 0], ["La", "16l", 0.1577, 0.6577, 0.1412], ["Pd", "8h", 0.3658, 0.8658, 0], ["Sn", "4a", 0, 0, 0.25]], "relaxed_in": "r²SCAN", "starting_structure": "a calculated one from the Alexandria database"}, "ground_state": {"method": "r²SCAN", "program": "dft", "energy_above_hull_meV_per_atom": 16, "magnetic_order": "ferromagnetic", "kind_of_order_is_decided_in_this_method": false}, "notes_on_the_results": {"notes": ["At Sn the calculation gives a contact hyperfine field of −2.2 T, counted as positive along the crystal's net spin moment.", "By Löwdin's projections, Sn's valence shell holds 1.38 s and 3.18 p electrons, of which the p orbital along the axis of Vzz holds 1.09 electrons, and the two across it 1.05 each on average. These counts move charge from anions to cations, so they compare only between sites with like neighbours, and to about 0.03 electron. In our tests an imbalance of under 0.2 electron followed the gradient poorly. In a few test crystals an s electron was worth about +3.6 mm/s of shift, and a p electron −0.4.", "The remaining notes are on the crystal's structure and ground state.", "The magnetic order is undecided, since the lowest states are too close to rank with confidence. DFT often gives a metal weak moments that the real one lacks, so this one's may not be real."]}, "run_times": {"this_property": ["r²SCAN single point with electric field gradients, 2 runs (16 atoms, spin-polarised): 66 s (432 k-points) and 68 s (200 k-points) on 16 vCPUs.", "r²SCAN single point (16 atoms, 200 k-points, spin-polarised): 56 s on 16 vCPUs (AMD EPYC).", "Together these used 51 vCPU-minutes."]}}